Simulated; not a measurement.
{"formula": "NbSe2", "space_group": "P6_3/mmc", "property": "dilute substitutional solute", "of": {"solute": "Ta"}, "method": {"name": "r²SCAN+rVV10 supercell, relaxed in a fixed cell and corrected for its strain", "program": "dft", "known_error": "In pure non-magnetic metals, plain r²SCAN missed 22 measured heats of solution by 0.13 eV on average and up to 0.5, 32 changes of volume by 0.6 Å³ and up to 3.8, with transition metals' the worst, and 18 bindings with a vacancy by 0.07 eV and up to 0.2, and all three heats at saturation were 0.3 to 0.7 eV too high; no compound was checked; no magnet was checked in this functional."}, "notes": ["One atom of Ta took the place of one of Nb or Se in a ferromagnetic supercell of 54 atoms that repeats every 10.4 Å, and the atoms were relaxed in the fixed cell. Each of two unlike sites was calculated.", "The remaining notes are on the crystal's structure and ground state.", "r²SCAN+rVV10 can give a metal moments that are too large, or that the real one lacks, and can choose the wrong order."], "caution": "Some of these results are doubtful; see the notes after them.", "values": {"replaces": "Nb", "heat_of_solution_from_its_element_eV": -2.47, "chemical_potential_of_the_replaced_atom_for_that_heat_from_its_element_eV": -2.67, "heat_of_solution_at_saturation_eV": 0.01, "change_of_volume_Å3_per_solute_atom": -0.1, "solute_moment_μB": 0.4}, "structure": {"cell": {"a": 3.475, "c": 12.811}, "sites": [["Nb", "2b", 0, 0, 0.25], ["Se", "4f", "1/3", "2/3", 0.12]], "relaxed_in": "r²SCAN+rVV10", "starting_structure": "a measured one from the Crystallography Open Database"}, "ground_state": {"method": "r²SCAN+rVV10", "program": "dft", "energy_above_hull_meV_per_atom": 0, "magnetic_order": "ferromagnetic", "kind_of_order_is_decided_in_this_method": false}, "notes_on_the_results": {"notes": ["Its heat of solution on Nb is −2.47 eV, counted from bcc Ta (space group Im-3m), so dissolving it gives off heat. That is for the growth of the host that favours the solute most, with a chemical potential, counted from the element at 0 K, of −2.67 eV for Nb, in equilibrium with solid NbSe₃ from the Materials Project. The heat would be 2.01 eV on Se, in the growth that favours each. So those differences needn't be site preferences. The Ta prefers the site of Nb to that of Se by 5.02 eV where the host is grown poorest in Nb, and the site of Nb to that of Se by 3.41 eV where it is poorest in Se. At saturation the heat on Nb is 0.01 eV, with chemical potentials, counted from the elements at 0 K, of −1.40 eV for Ta and −1.59 eV for Nb, in equilibrium with solid TaNb₃Se₈ (structure by analogy). That heat depends on how stable solid TaNb₃Se₈ really is, for which only a predicted structure was used. With little or no cost even then, it may dissolve far beyond the dilute limit, or form a compound that isn't listed.", "With the Ta on Nb, relaxing moves the nearest atoms: 6 Se by 0.01 Å inwards. The Ta stays on the site, and as nearest neighbours has 6 Se at 2.59 Å. By the cell's stress and the host's bulk modulus, each atom of Ta would hardly change the crystal's volume, by −0.1 Å³. The Ta has a moment of 0.36 μB, along the host's. It changes the crystal's net moment by −0.06 μB.", "With the Ta on Se, a check fails. It changes the moments of atoms over 5.1 Å away by up to 0.6 μB, so the supercell has left the crystal's magnetic state. That bears only on a much dearer site's figure.", "No site between the atoms was calculated. Each cell was relaxed again after the Ta had been pushed 0.3 Å off its place, so that no symmetry could hold it. That lowered the cell's energy by 1.40 eV for the lone Ta on Se, and the results above are for that form. A lower form may still have been missed. Zero-point motion and the entropy of vibrations are left out.", "The remaining notes are on the crystal's structure and ground state.", "The magnetic order is undecided, since the lowest states are too close to rank with confidence.", "The gap depends on the order: in r²SCAN+rVV10 and on the same k-points, another state, with opposed spins and no net moment, has a gap of 0.22 eV."]}, "run_times": {"this_property": ["Choice of a supercell: 4 s on 16 vCPUs (AMD EPYC).", "r²SCAN+rVV10 single point, 12 runs (spin-polarised): from 12 s (6 atoms, 1,620 k-points) to 22 min (54 atoms, 180 k-points) on 16 vCPUs (AMD EPYC), summing to 47 min.", "r²SCAN+rVV10 relaxation in a fixed cell, 8 runs (54 atoms, 3×3×3 k-mesh, spin-polarised): from 64 s (3 steps) to 63 min (34 steps) on 16 vCPUs (AMD EPYC), summing to 2.2 h.", "Together these used 47 vCPU-hours.", "Its runs, timed or not, include those on the perfect crystal, but not any shared ones behind its elements' energies and its competing phases."]}}